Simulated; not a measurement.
{"formula": "YZrIrO6", "space_group": "P-31c", "property": "electric field gradients and quadrupole couplings", "method": {"name": "r²SCAN", "program": "dft", "known_error": "These runs use the DFT code's usual PAW data, as the ground state did."}, "notes": ["The gradients are for atoms at rest. Vzz is the tensor's principal value of largest size. A coupling is the size of eQVzz/h, for the isotope's tabulated quadrupole moment Q (Stone, IAEA, INDC(NDS)-0833, 2021).", "Spin–orbit coupling is left out, which can move the gradients at and beside Ir. In our tests it moved some heavy elements' by next to nothing, and Bi's in Bi₂Se₃ by over half.", "The gradient at Ir depends on how its open d shell is filled, which spin–orbit coupling, left out here, can change. In our tests on four salts of Fe with nearly degenerate d orbitals, the splittings were mostly 1.6 to 3 times too large.", "The remaining notes are on the crystal's structure and ground state.", "The magnetic orders were compared without spin–orbit coupling, which is strong on Ir, and can change which is lowest.", "r²SCAN can choose the wrong magnetic order, or give one to a crystal that really has none."], "caution": "The crystal's structure or ground state is in some doubt; see the notes after the results.", "structure": {"cell": {"a": 5.265, "c": 9.784}, "sites": [["Y", "2b", 0, 0, 0], ["Zr", "2c", "1/3", "2/3", 0.25], ["Ir", "2d", "2/3", "1/3", 0.25], ["O", "12i", 0.0187, 0.3609, 0.6371]], "relaxed_in": "r²SCAN", "starting_structure": "a calculated one from the Alexandria database"}, "values": {"sites": {"Y": {"Vzz_1e21_V_per_m2": 3.35, "asymmetry": 0.63}, "Zr": {"Vzz_1e21_V_per_m2": 5.27, "asymmetry": 0.71, "isotope": "91Zr", "quadrupole_coupling_size_MHz": 22.4, "highest_NQR_line_MHz": 6.23}, "Ir": {"Vzz_1e21_V_per_m2": 19.7, "asymmetry": 0.25, "Vzz_axis": "towards a neighbouring O", "isotope": "191Ir", "quadrupole_coupling_size_MHz": 389, "highest_NQR_line_MHz": 197}, "O": {"Vzz_1e21_V_per_m2": 9.08, "asymmetry": 0.34, "isotope": "17O", "quadrupole_coupling_size_MHz": 5.62, "highest_NQR_line_MHz": 1.65}}}, "ground_state": {"method": "r²SCAN", "program": "dft", "energy_above_hull_meV_per_atom": 103, "magnetic_order": "antiferromagnetic"}, "notes_on_the_results": {"notes": ["By Löwdin's projections in the DFT code, Ir's d orbitals hold 6.75 electrons, and dxy + dx²−y² − (dxz + dyz)/2 − dz² is +0.43, with z along the axis of Vzz. These counts move charge from anions to cations, so they compare only between sites with like neighbours, and to about 0.03 electron. A positive imbalance makes Vzz more positive, but uneven p orbitals, which aren't counted, often outweigh it.", "The gradient at Ir is less sure than the known error says.", "The gradients are those of the magnetic state, whose order, uneven filling of the orbitals or slight distortion can give a site a gradient or an asymmetry that the structure's symmetry forbids. Where it makes a site's atoms differ, the largest is given. Vzz runs from +6.39 to +9.08 at O. An NQR line leaves out the hyperfine field of that order, which would split it.", "The remaining notes are on the crystal's structure and ground state.", "A distortion to a lower symmetry strains the crystal by up to 0.7% and shifts atoms by up to 0.08 Å, which is averaged out in the structure that is given.", "Without a U, the gap in r²SCAN of a compound with moments on an open d shell can be several times too narrow.", "By the formula's charges, its Ir has four 5d electrons, and in an octahedron spin–orbit coupling usually leaves such an ion with no moment (J = 0). So the real crystal may well have no moments on Ir, and no order of them. In our tests K₂OsBr₆ and Ba₂YIrO₆ kept their moments even with the coupling, though both are really non-magnetic (Warzanowski et al., doi:10.1103/PhysRevB.108.125120, 2023; and Hammerath et al., arXiv:1707.06027, 2017)."]}, "run_times": {"this_property": ["r²SCAN single point with electric field gradients (18 atoms, 160 k-points, spin-polarised): 1.7 min on 4 vCPUs (Intel Xeon).", "r²SCAN single point (18 atoms, 160 k-points, spin-polarised): 43 s on 16 vCPUs (AMD EPYC).", "Together these used 18 vCPU-minutes."]}}